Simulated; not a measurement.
{"formula": "CuCr4RhSe8", "space_group": "F-43m", "property": "relaxed structure and formation energy", "method": {"name": "r²SCAN", "program": "dft", "known_error": "On magnetic metals in our tests, it missed measured formation enthalpies by 0.08 eV per atom and volumes by 2% on average. Its competing phases and elements may have used any of our builds. Put on one zero, their energies agreed within 0.13 meV per atom in nine of ten, but about one magnetic run in fifty ended in another state."}, "notes": ["A learned potential took the relaxation's first steps, and DFT finished it. No distortion of lower symmetry was looked for, except any that an order of spins or orbitals brings, so the crystal may be unstable against one.", "The hull is built from a list of measured and predicted phases of these elements, in the same method. Most of those were relaxed by a learned potential and then loosely by DFT, which in a few left the potential's cell as it was.", "In our tests the cohesive energies of 22 transition metals missed by 0.4 eV per atom on average, and a compound carries its elements' errors in proportion.", "The states at the Fermi level are averaged over about 0.1 eV.", "A label such as Se1 counts that element's sites, in the structure's order.", "Our list of phases has no other structure of this formula, so none was compared.", "Without a U, r²SCAN can turn an insulating sulfide or selenide with moments into a metal, as r²SCAN did GaV₄S₈ in our tests, though most such metals had no gap in HSE06 either.", "The calculation leaves out spin–orbit coupling, which is strong on Rh, and can change or remove the moments, and with them the order and any gap.", "r²SCAN can give a metal moments that are too large, or that the real one lacks, and can choose the wrong order."], "values": {"formation_energy_eV_per_atom": -0.655, "energy_above_hull_meV_per_atom": 62, "cohesive_energy_eV_per_atom": 3.76, "band_gap_eV": 0.0, "states_at_fermi_level_per_eV_per_atom": 0.29, "unenhanced_sommerfeld_coefficient_mJ_per_K2_per_mol_of_atoms": 0.67, "density_g_per_cm3": 5.89, "volume_Å3_per_atom": 20.25, "magnetic_order": "ferrimagnetic", "kind_of_order_is_decided_in_this_method": null, "net_moment_μB_per_formula_unit": 9.81, "dimensions_of_bonding": 3, "is_polar": false, "nearest_neighbours_Å": {"Cu–Se": 2.39, "Rh–Se": 2.42, "Cr–Se": 2.51}, "neighbours": {"Cu": "4 Se at 2.39 Å [CuSe₄ tetrahedron]", "Cr": "6 Se (3 at 2.51 and 3 at 2.54 Å) [CrSe₆ octahedron, angles 85 to 94°]", "Rh": "4 Se at 2.42 Å [RhSe₄ tetrahedron]", "Se1": "1 Rh at 2.42 Å and 3 Cr at 2.54 Å", "Se2": "1 Cu at 2.39 Å and 3 Cr at 2.51 Å"}, "shortest_distances_of_other_pairs_Å": {"Cr–Cr": 3.62}, "lowest_mixture_of_other_formulas": [{"formula": "Cr2Se3", "space_group": "R-3", "share_of_atoms": 0.714, "formation_energy_eV_per_atom": -0.834, "structure_is_from": "the Materials Project"}, {"formula": "CuRh2Se4", "space_group": "Fd-3m", "share_of_atoms": 0.25, "formation_energy_eV_per_atom": -0.483, "structure_is_from": "the Materials Project"}, {"formula": "Cu", "share_of_atoms": 0.036}], "energy_above_that_mixture_meV_per_atom": 62}, "structure": {"cell": {"a": 10.428}, "sites": [["Cu", "4a", 0, 0, 0], ["Cr", "16e", 0.6271, 0.6271, 0.6271], ["Rh", "4c", 0.25, 0.25, 0.25], ["Se", "16e", 0.3842, 0.3842, 0.3842], ["Se", "16e", 0.8675, 0.8675, 0.8675]], "relaxed_in": "r²SCAN", "before_relaxation": {"source": "a calculated one from the Open Quantum Materials Database", "space_group": "F-43m", "cell": {"a": 10.426}, "sites": [["Cu", "4a", 0, 0, 0], ["Cr", "16e", 0.6272, 0.6272, 0.6272], ["Rh", "4c", 0.25, 0.25, 0.25], ["Se", "16e", 0.3843, 0.3843, 0.3843], ["Se", "16e", 0.8671, 0.8671, 0.8671]]}}, "notes_on_the_results": {"notes": ["Through its 4 Se, Cu shares corners with 12 Cr. Through its 6 Se, Cr shares edges with 6 Cr, and corners with 3 Cu and 3 Rh. Through its 4 Se, Rh shares corners with 12 Cr.", "The formation energy is relative to fcc Cu, antiferromagnetic bcc Cr, fcc Rh and trigonal Se.", "The search for the ground state also went on from the structure and moments of another calculation of this crystal, which had ended lower than its usual starts, and whose times aren't counted here.", "An antiferromagnet with a longer period may be lower."]}, "run_times": {"relaxation_and_ground_state": ["The learned potential PET-OMat, first guess at the structure, which DFT may not use (14 atoms): 10 s on 4 vCPUs (AMD EPYC).", "r²SCAN single point, 4 runs (14 atoms): from 16 s (6×6×6 k-mesh, light settings) to 59 s (7×7×7 k-mesh, spin-polarised) on 4 vCPUs (AMD EPYC), summing to 2.5 min.", "r²SCAN single point, 8 runs (spin-polarised): from 23 s (14 atoms, 6×6×6 k-mesh, light settings) to 79 s (28 atoms, 256 k-points) on 16 vCPUs (AMD EPYC), summing to 6.8 min.", "r²SCAN relaxation, 3 runs (spin-polarised, 5 steps): from 21 s (14 atoms, 5×5×5 k-mesh) to 66 s (28 atoms, 64 k-points) on 16 vCPUs (AMD EPYC), summing to 2.5 min.", "r²SCAN single point, 4 runs (14 atoms, 7×7×7 k-mesh, spin-polarised): 54 s to 1.9 min each on 4 vCPUs (Intel Xeon), summing to 4.8 min.", "r²SCAN relaxation, 3 runs (14 atoms, 5×5×5 k-mesh, spin-polarised): from 37 s (2 steps) to 2.0 min (4 steps) on 4 vCPUs (Intel Xeon), summing to 4.6 min.", "r²SCAN single point (14 atoms, 3×3×3 k-mesh, spin-polarised): 49 s on 4 vCPUs (Intel Xeon).", "r²SCAN single point with band energies, 3 runs (14 atoms, 7×7×7 k-mesh, spin-polarised): from 80 s (bands at 14 k-points) to 98 s (bands at 47 k-points) on 4 vCPUs (Intel Xeon), summing to 4.5 min.", "Together these used 3.6 vCPU-hours."]}}